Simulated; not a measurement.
{"formula": "NiCuGa", "space_group": "Cm", "property": "plasma frequency and Fermi velocity", "method": {"name": "r²SCAN", "program": "The DFT code and BoltzTraP2 26.3.1", "known_error": "In our tests on 28 metals, its plasma frequencies missed the measured ones by 13% in the median and were mostly too high, most of all in the magnets Fe and FeSn, at 1.7 and 2.6 times the measured."}, "notes": ["BoltzTraP2 interpolated the bands from 846 irreducible k-points. The sums over the Fermi surface are at 300 K, without spin–orbit coupling. The plasma frequency is Drude's, unscreened. All electrons are taken to have one mean free path λ, which isn't calculated. Correlations that make electrons heavier are left out."], "values": {"plasma_frequency_eV": 6.54, "rms_fermi_velocity_1e5_m_per_s": 6.87, "resistivity_times_mean_free_path_1e-16_ohm_m2": 8.12, "lowest_plasma_frequency_eV": 5.9, "highest_plasma_frequency_eV": 7.03, "resistivity_times_mean_free_path_along_best_axis_1e-16_ohm_m2": 7.28, "resistivity_times_mean_free_path_along_worst_axis_1e-16_ohm_m2": 9.68}, "structure": {"cell": {"a": 7.306, "b": 3.886, "c": 5.031, "beta": 96.17}, "sites": [["Ni", "2a", 0, 0, 0], ["Ni", "2a", 0.3229, 0, 0.6906], ["Cu", "2a", 0.3306, 0, 0.1888], ["Cu", "2a", 0.6592, 0, 0.3628], ["Ga", "2a", 0.6664, 0, 0.8739], ["Ga", "2a", 0.9891, 0, 0.5028]], "relaxed_in": "r²SCAN", "starting_structure": "a calculated one from the Alexandria database"}, "ground_state": {"method": "r²SCAN", "program": "dft", "energy_above_hull_meV_per_atom": 43, "magnetic_order": "none"}, "notes_on_the_results": {"notes": ["The plasma frequency is 7.03 eV at 3° from the normal to the bc plane, 6.64 along b and 5.90 at 3° from c, with a root mean square of 6.54. On their own k-mesh, these sums have 0.41 states per eV and atom at the Fermi level.", "The resistivity times λ is 7.28 × 10⁻¹⁶ Ω m² at 16° from the normal to the bc plane, 7.76 along b and 9.68 at 16° from c, with a harmonic mean of 8.12."]}, "run_times": {"this_property": ["r²SCAN single point with band energies, 2 runs (6 atoms, 640 k-points, bands at 320 k-points): 29 to 44 s each on 4 vCPUs (AMD EPYC).", "r²SCAN single point with band energies (6 atoms, 640 k-points, bands at 846 k-points): 20 s on 16 vCPUs (AMD EPYC).", "BoltzTraP2, band interpolation and Boltzmann transport, 2 runs (6 atoms, 4 bands): 8 s (320 irreducible k-points) and 10 s (846 irreducible k-points) on 4 vCPUs (AMD EPYC).", "Together these used 11 vCPU-minutes."]}}